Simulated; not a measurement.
{"material": "amorphous SiO₂/largely crystalline HfO₂ with an oxide layer of 75% Ac and 25% Y", "family": "dipole layers between amorphous silica and largely crystalline hafnia", "design": {"dopant": "Y", "codopant": "Ac", "share": 75}, "added_cations_1e14_per_cm2": {"Ac": 5.44, "Y": 1.81}, "method": "Learned potentials made this structure. NEP89 quenched the two films, and PET-MAD relaxed them, and then, with every mass set to 25 u, melted the middle of the stack at 5000 K, held it at 3200 K for 4.5 ps, cooled it to 1400 K in 9 ps and then to 100 K, and relaxed it. r²SCAN at 500 eV (PAW, Γ point, dipole correction) then relaxed it for up to 12 steps, towards 0.12 eV/Å. Atoms tagged 0 stayed where the potentials put them, and those tagged 2 moved as one body. The undoped stacks' and crystalline oxides' values were calculated beforehand in the DFT code, with the same PAW files. A threshold shift is the vacuum step of a blank, which is the same stack with a layer of HfO₂, less this stack's.", "check_against_measurements": "This method missed its check: for six elements, differences between mean shifts were 0.32 V off, where 0.25 was allowed and predicting no change gives 0.44. That supports a large change's direction, and not its size. The other quantities are unchecked. No measured shift was compared for Ac. Measured with Y alone, in other stacks: −0.14 V for 0.1 nm of its oxide, and −0.22 V for 0.7 nm (Zheng et al., IEEE Transactions on Electron Devices, 2022).", "limits": "There is no silicon channel, gate metal or fixed charge, and the layer was put at the interface by hand. The potentials have no explicit long-range electrostatics. PET-MAD's energies favour large dipoles more than r²SCAN's do, so it probably exaggerates differences between layers. The slab's free faces can set its gap. The melt's height is fixed by an assumed volume for each oxide, which the added thickness mostly repeats.", "note": "This is one small glass. Its step scatters from glass to glass by 0.6 to 1.2 V, depending on the layer, so only the mean of many is a prediction. A state's shares are as the DFT code divides it among the atoms, and another division would give other shares.", "zero_of_the_shifts": "The blank only adds HfO₂ to HfO₂, which should shift nothing, yet its vacuum step lies 0.26 ± 0.05 V from that of the stack with no layer, for an unknown cause. So the zero of these shifts is unsure by about that much, and those from the blank were mostly more negative than the measured ones.", "threshold_shift_of_all_cells_V": {"mean": -0.555, "standard_error": 0.07, "cells": 128, "mean_from_the_stack_with_no_layer": -0.291}, "r2SCAN": {"vacuum_step_hafnia_less_silica_eV": -0.936, "slab_gap_eV": 3.88, "highest_filled_state_shares": {"O": 0.96, "Si": 0.0, "Hf": 0.04, "Ac": 0.0, "Y": 0.0}, "lowest_empty_state_shares": {"O": 0.51, "Si": 0.01, "Hf": 0.37, "Ac": 0.1, "Y": 0.02}, "threshold_shift_V": -0.032, "largest_force_left_eV_per_angstrom": 1.351, "dopants": {"Ac": {"effective_coordination_number": 5.25, "oxygen_bond_angstrom": 2.478, "share_of_its_oxygens_on_Si": 0.5, "share_of_its_oxygens_on_Hf": 0.5}, "Y": {"effective_coordination_number": 5.42, "oxygen_bond_angstrom": 2.268, "share_of_its_oxygens_on_Si": 0.6, "share_of_its_oxygens_on_Hf": 0.4}}, "Si_O_Si_bridges": 39, "oxygens_on_one_Si": 18, "O_O_bonds": 0}, "structure_from_the_learned_potentials": {"cell_angstrom": [10.5, 10.5, 30.0], "elements": "O O O Si O O Si O O Si Si Si O O Si Si O Si O Si O Si Si Si O O Si O Si O O O Si Si O O Si O O Si O O Si O O O O O O O O O O Si O Si Si O O Si O O O O O O O O Si O O O O Hf Hf O O O O O O O O Hf Hf O O Hf O O O Hf O O O O Hf Hf O O O O Hf O Hf O O O Hf O Hf Hf O O O O O Hf Hf Hf O O O Hf Hf O O Hf O Hf O O O Hf O Hf O O O O Hf O Hf O Ac O Ac O O O O O O Ac Ac Ac O Ac O Y O O Y O", "tags": "01101111001111000100001000001101110101111011110100001100111001111000101021211221222121121211111111222211122221221211122112212211122222112112221111111111111111111111", "positions_angstrom": [[9.99, 1.163, 5.457], [7.648, 1.179, 11.114], [6.975, 5.048, 13.344], [6.334, 0.602, 7.247], [10.131, 8.301, 9.439], [8.464, 2.809, 12.704], [8.437, 4.325, 13.388], [1.484, 9.176, 11.078], [8.33, 4.993, 7.949], [7.31, 4.896, 9.214], [10.465, 1.485, 9.288], [5.042, 8.887, 9.999], [10.375, 7.287, 11.812], [1.446, 0.902, 9.716], [10.016, 8.405, 7.838], [2.273, 7.023, 7.067], [2.165, 5.665, 6.169], [0.17, 5.697, 11.628], [5.89, 4.426, 8.533], [10.462, 2.546, 6.246], [2.137, 4.033, 8.238], [7.879, 7.685, 6.024], [2.911, 4.917, 12.338], [8.198, 4.75, 6.333], [9.816, 9.944, 7.337], [5.176, 10.099, 6.695], [4.969, 8.501, 6.917], [7.59, 0.715, 6.228], [5.9, 1.093, 14.922], [7.209, 6.225, 10.054], [8.616, 7.689, 7.461], [5.912, 2.67, 15.197], [8.462, 2.613, 11.08], [10.45, 8.663, 10.965], [2.608, 6.528, 8.592], [7.657, 3.664, 10.225], [9.007, 10.452, 6.012], [4.336, 0.598, 14.643], [3.098, 4.912, 10.704], [7.783, 10.486, 10.004], [2.781, 0.531, 12.167], [3.49, 7.952, 6.472], [0.014, 8.42, 15.257], [9.252, 5.123, 12.156], [9.306, 0.347, 9.473], [8.718, 1.108, 16.47], [8.546, 9.016, 5.26], [9.983, 2.509, 10.49], [6.987, 0.029, 8.612], [0.841, 7.789, 7.116], [8.214, 6.169, 5.49], [1.482, 3.083, 5.885], [3.838, 10.04, 10.004], [7.605, 0.32, 17.328], [6.249, 7.796, 6.179], [5.566, 3.624, 7.134], [2.143, 5.19, 9.404], [9.358, 9.076, 14.308], [9.218, 9.551, 11.625], [2.477, 4.132, 6.653], [10.492, 2.224, 7.829], [7.069, 0.502, 13.977], [4.766, 7.913, 11.241], [6.666, 9.325, 10.557], [3.762, 6.02, 13.183], [5.664, 2.043, 7.447], [4.088, 3.887, 6.506], [4.992, 8.235, 8.506], [2.413, 0.002, 10.696], [6.736, 4.058, 6.086], [0.648, 5.39, 10.1], [9.41, 3.754, 5.903], [3.62, 0.383, 22.726], [8.444, 0.473, 20.441], [2.208, 5.64, 23.211], [7.227, 0.812, 18.813], [2.009, 9.193, 21.01], [8.828, 2.141, 24.691], [8.83, 9.137, 24.692], [6.876, 4.013, 18.131], [1.093, 0.39, 22.926], [6.344, 3.891, 22.926], [0.771, 9.141, 24.738], [3.192, 3.973, 20.44], [10.124, 0.389, 24.318], [9.084, 4.352, 14.804], [5.466, 5.664, 16.296], [2.209, 9.14, 23.211], [5.08, 3.948, 19.936], [8.829, 5.641, 24.693], [7.687, 9.142, 20.997], [10.388, 3.862, 20.817], [8.988, 3.917, 19.546], [10.182, 1.699, 20.814], [9.801, 10.486, 18.854], [0.008, 2.821, 17.519], [8.516, 7.242, 20.649], [0.128, 0.941, 17.16], [8.872, 7.384, 22.734], [3.579, 9.138, 24.684], [8.872, 0.385, 22.735], [0.77, 2.141, 24.739], [1.96, 3.45, 17.408], [2.384, 5.674, 21.106], [4.924, 4.137, 17.669], [6.345, 0.392, 22.926], [3.619, 3.887, 22.728], [1.091, 3.89, 22.923], [4.872, 7.39, 24.313], [10.252, 5.943, 20.846], [7.46, 9.141, 23.219], [2.207, 2.141, 23.211], [1.76, 0.589, 18.584], [6.018, 2.14, 24.739], [5.883, 8.019, 13.879], [1.44, 8.008, 14.618], [10.103, 8.451, 20.225], [4.872, 0.389, 24.311], [10.124, 3.889, 24.317], [8.985, 0.28, 13.341], [2.419, 2.118, 21.085], [1.094, 7.389, 22.925], [6.345, 7.391, 22.928], [7.057, 3.853, 20.153], [4.872, 3.89, 24.312], [6.019, 5.639, 24.74], [0.146, 1.133, 13.73], [9.853, 8.436, 18.111], [0.393, 9.492, 16.481], [7.459, 2.141, 23.218], [3.577, 2.138, 24.682], [3.579, 5.641, 24.683], [0.772, 5.639, 24.738], [10.124, 7.389, 24.317], [3.45, 4.087, 16.016], [1.296, 7.336, 20.487], [3.621, 7.386, 22.726], [7.438, 2.109, 21.092], [1.277, 7.55, 18.499], [8.869, 3.888, 22.735], [7.459, 5.641, 23.22], [6.018, 9.142, 24.739], [1.317, 0.553, 20.481], [3.339, 5.102, 18.471], [9.137, 4.765, 17.108], [1.369, 3.771, 19.466], [3.682, 8.564, 13.326], [0.988, 5.019, 16.725], [1.891, 1.604, 16.127], [8.01, 9.242, 17.35], [3.796, 2.496, 18.104], [1.325, 5.188, 12.627], [6.187, 0.332, 16.43], [6.438, 7.83, 16.082], [3.707, 0.255, 17.208], [7.235, 7.275, 12.053], [8.554, 6.966, 18.644], [2.582, 6.645, 16.57], [7.359, 5.624, 21.07], [2.274, 1.76, 13.892], [9.801, 7.304, 16.226], [3.333, 3.512, 13.036], [5.024, 4.478, 14.413], [4.183, 8.512, 16.297]]}, "structure_after_r2SCAN": {"cell_angstrom": [10.5, 10.5, 30.0], "elements": "O O O Si O O Si O O Si Si Si O O Si Si O Si O Si O Si Si Si O O Si O Si O O O Si Si O O Si O O Si O O Si O O O O O O O O O O Si O Si Si O O Si O O O O O O O O Si O O O O Hf Hf O O O O O O O O Hf Hf O O Hf O O O Hf O O O O Hf Hf O O O O Hf O Hf O O O Hf O Hf Hf O O O O O Hf Hf Hf O O O Hf Hf O O Hf O Hf O O O Hf O Hf O O O O Hf O Hf O Ac O Ac O O O O O O Ac Ac Ac O Ac O Y O O Y O", "tags": "01101111001111000100001000001101110101111011110100001100111001111000101021211221222121121211111111222211122221221211122112212211122222112112221111111111111111111111", "positions_angstrom": [[9.99, 1.163, 5.457], [7.566, 1.293, 10.991], [6.89, 4.946, 12.954], [6.334, 0.602, 7.247], [10.159, 8.352, 9.444], [8.611, 2.854, 12.662], [8.38, 4.368, 13.224], [1.742, 9.064, 10.86], [8.33, 4.993, 7.949], [7.31, 4.896, 9.214], [10.509, 1.459, 9.291], [5.121, 8.922, 9.979], [10.632, 7.25, 11.737], [1.5, 0.867, 9.675], [10.016, 8.405, 7.838], [2.273, 7.023, 7.067], [2.165, 5.665, 6.169], [0.269, 5.651, 11.601], [5.89, 4.426, 8.533], [10.462, 2.546, 6.246], [2.137, 4.033, 8.238], [7.879, 7.685, 6.024], [2.968, 4.767, 12.299], [8.198, 4.75, 6.333], [9.816, 9.944, 7.337], [5.176, 10.099, 6.695], [4.969, 8.501, 6.917], [7.59, 0.715, 6.228], [6.234, 0.689, 14.604], [7.189, 6.242, 10.006], [8.616, 7.689, 7.461], [6.286, 2.278, 14.704], [8.522, 2.608, 11.064], [10.693, 8.648, 10.935], [2.608, 6.528, 8.592], [7.776, 3.705, 10.197], [9.007, 10.452, 6.012], [4.662, 0.216, 14.412], [3.148, 4.9, 10.669], [7.779, 10.562, 9.987], [2.811, 0.455, 12.125], [3.49, 7.952, 6.472], [0.267, 7.754, 15.088], [9.315, 5.227, 12.138], [9.326, 0.329, 9.496], [9.154, 0.324, 15.915], [8.546, 9.016, 5.26], [10.05, 2.471, 10.492], [6.987, 0.029, 8.612], [0.841, 7.789, 7.116], [8.214, 6.169, 5.49], [1.482, 3.083, 5.885], [4.0, 10.151, 9.933], [7.987, -0.203, 16.942], [6.249, 7.796, 6.179], [5.566, 3.624, 7.134], [2.165, 5.18, 9.398], [9.52, 8.382, 14.238], [9.698, 9.632, 11.783], [2.477, 4.132, 6.653], [10.492, 2.224, 7.829], [7.412, 0.069, 13.676], [4.827, 7.95, 11.204], [6.75, 9.363, 10.548], [3.831, 5.783, 13.224], [5.664, 2.043, 7.447], [4.088, 3.887, 6.506], [4.992, 8.235, 8.506], [2.542, -0.019, 10.625], [6.736, 4.058, 6.086], [0.666, 5.323, 10.056], [9.41, 3.754, 5.903], [3.893, -0.3, 22.426], [8.711, -0.128, 20.112], [2.48, 4.956, 22.911], [7.675, 0.395, 18.406], [2.281, 8.507, 20.749], [9.101, 1.458, 24.391], [9.103, 8.454, 24.392], [7.103, 3.425, 17.839], [1.365, -0.293, 22.626], [6.616, 3.208, 22.626], [1.043, 8.457, 24.438], [3.48, 3.237, 20.09], [10.397, -0.294, 24.018], [8.737, 4.587, 14.736], [5.402, 5.203, 16.118], [2.481, 8.456, 22.911], [5.354, 3.692, 19.696], [9.102, 4.958, 24.393], [7.932, 8.522, 20.682], [10.632, 3.217, 20.589], [9.23, 3.255, 19.306], [10.405, 1.068, 20.575], [10.167, 9.916, 18.597], [0.294, 2.164, 17.227], [8.766, 6.614, 20.357], [0.587, 0.315, 16.761], [9.144, 6.701, 22.434], [3.851, 8.454, 24.384], [9.145, -0.298, 22.435], [1.043, 1.457, 24.439], [2.214, 2.902, 17.209], [2.608, 4.951, 20.815], [5.144, 3.646, 17.439], [6.617, -0.291, 22.626], [3.892, 3.204, 22.428], [1.364, 3.206, 22.623], [5.144, 6.706, 24.013], [10.484, 5.298, 20.554], [7.733, 8.457, 22.919], [2.479, 1.457, 22.91], [2.106, -0.168, 18.333], [6.291, 1.457, 24.439], [6.03, 7.781, 13.868], [1.648, 7.448, 14.356], [10.368, 7.83, 20.003], [5.144, -0.295, 24.011], [10.397, 3.206, 24.017], [9.39, -0.182, 13.737], [2.613, 1.417, 20.786], [1.366, 6.706, 22.625], [6.618, 6.708, 22.628], [7.285, 3.219, 19.838], [5.144, 3.206, 24.012], [6.291, 4.956, 24.44], [0.532, 0.693, 14.321], [10.141, 7.856, 17.902], [0.708, 8.812, 16.29], [7.731, 1.458, 22.918], [3.85, 1.454, 24.381], [3.852, 4.958, 24.383], [1.044, 4.955, 24.438], [10.397, 6.706, 24.017], [3.858, 3.114, 15.8], [1.556, 6.634, 20.225], [3.894, 6.702, 22.426], [7.613, 1.44, 20.792], [1.485, 6.866, 18.271], [9.142, 3.205, 22.435], [7.732, 4.957, 22.92], [6.291, 8.459, 24.439], [1.491, -0.17, 20.169], [3.457, 4.562, 18.137], [9.467, 4.243, 16.937], [1.562, 3.172, 19.2], [3.811, 8.391, 13.335], [1.354, 4.34, 16.238], [2.407, 1.004, 16.115], [8.279, 8.708, 17.127], [3.994, 2.076, 18.298], [1.377, 5.012, 12.563], [6.552, -0.036, 16.117], [6.73, 7.194, 15.963], [4.223, -0.192, 17.18], [7.353, 7.338, 11.977], [8.768, 6.394, 18.376], [2.861, 6.175, 16.316], [7.663, 4.964, 20.797], [2.669, 1.564, 13.954], [10.143, 6.648, 16.1], [3.453, 3.324, 12.859], [5.21, 4.09, 14.166], [4.464, 8.098, 16.337]]}, "run_times": ["melt and quench of 2 cells with the learned potential PET-MAD, 64 runs (164 atoms): 2,298 to 8,428 s each on 4 vCPUs (AMD EPYC, Intel Xeon).", "r²SCAN relaxation, 128 runs (164 atoms): 363 to 3,059 s each on 16 vCPUs (AMD EPYC, Intel Xeon).", "HSE06 single point, 4 runs (164 atoms): 1,008 to 1,417 s each on 16 vCPUs (AMD EPYC, Intel Xeon)."]}